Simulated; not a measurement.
{"formula": "LaHfAu2Ga2", "space_group": "P-6m2", "property": "magnetic ground state among collinear orders", "method": {"name": "r²SCAN", "program": "dft", "known_error": "On metals with no moment on V to Ni or in an f shell in our tests, it told rightly whether a magnet has a net moment or is an antiferromagnet in 4 of 7, gave moments to 7 of 18 that have no magnetic order, and made weak magnets' moments several times too large. Its competing phases and elements may have used any of our builds. Put on one zero, their energies agreed within 0.13 meV per atom in nine of ten, but about one magnetic run in fifty ended in another state."}, "notes": ["The moments are spins alone, and a site's is that within a sphere whose radius is about 0.4 of its atom's shortest bond.", "The values with spin–orbit coupling rest on a further run, with no atom moved and the spins started along c. All the others leave it out.", "The polarisation is averaged over about 0.1 eV."], "caution": "Some of these results are doubtful; see the notes after them.", "structure": {"cell": {"a": 4.439, "c": 7.365}, "sites": [["La", "1a", 0, 0, 0], ["Hf", "1b", 0, 0, 0.5], ["Au", "2h", "1/3", "2/3", 0.2979], ["Ga", "2i", "2/3", "1/3", 0.2962]], "relaxed_in": "r²SCAN", "starting_structure": "a calculated one from the Open Quantum Materials Database"}, "values": {"magnetic_order": "ferromagnetic", "kind_of_order_is_decided_in_this_method": true, "net_moment_μB_per_formula_unit": 0.74, "magnetisation_T": 0.069, "site_moments_μB": {"La": 0.18, "Hf": 0.13}, "spin_polarisation_at_fermi_level_percent": 18, "with_spin_orbit": {"sizes_of_spin_moments_μB": {"La": 0.17}, "net_spin_moment_μB_per_formula_unit": 0.7}, "without_it_on_the_same_k_points": {"sizes_of_spin_moments_μB": {"La": 0.18}, "net_spin_moment_μB_per_formula_unit": 0.75}, "list_of_orders": [{"order": "parallel spins", "energy_meV_per_magnetic_atom": 0}, {"order": "spins opposed in all of the La–La pairs at 7.36 Å", "energy_meV_per_magnetic_atom": 6.9}, {"order": "no moments", "energy_meV_per_magnetic_atom": 18.3}]}, "ground_state": {"method": "r²SCAN", "program": "dft", "energy_above_hull_meV_per_atom": 14}, "notes_on_the_results": {"notes": ["By their coarse meshes of k-points, the list's energies can be several meV off.", "DFT often gives a metal weak moments that the real one lacks, so this one's may not be real.", "This is the lowest state found from six collinear starts. The list's distances and energies, per La or Hf atom, are from rougher runs with fewer k-points, on the structure relaxed from parallel spins. With the two compared states relaxed and with the full k-points, the best other state lies 5.2 meV per La or Hf atom higher."]}}